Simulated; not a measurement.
{"series": "Core levels after adsorption of Hacac on hydroxylated Al₂O₃", "what_changes": "its form and face", "about": "These values are gathered from the members' own records, and the series may have further members that aren't given here. A pair of members is compared in the methods that have both. The methods disagree on it if two put it in opposite orders, each by more than any stated margin, and it's otherwise too close to tell if one is within that margin. Signs are counted likewise. A percentage is null where the mean size is within the margin. Agreement between methods doesn't show that they're right.", "quantities": [{"quantity": "O 1s binding energy from the clean face's vacuum level, in eV", "methods_and_checks": ["Plane-wave PAW DFT in VASP 6.6.1, as the difference of total energies with and without a core hole, corrected on a surface for the hole's periodic images. Each functional takes the same structure, which r²SCAN+rVV10 in our DFT code relaxed, mostly from a learned potential's proposal. Each element's binding energies are tied to one measured line, so the functionals' agreement on their size shows little, and it's their changes between members that test them. The runs have a frozen core, and on our test molecules r²SCAN's 2p shifts of Al, Si, P and S were on average 6 to 7% larger than all-electron PySCF's, by up to 0.6 eV, and some metals' were off by as large a share or more. A small shift whose initial- and final-state parts nearly cancel can be off by a larger one. A member with unlike atoms of an element gives the sort that its note names. Unless the quantity names an element, that atom can be of another element from one member to the next, as the one that binds comes first. Outside metals each face has its own zero, its vacuum level, so a change of binding energy between faces includes that of their potentials, and spectra wouldn't show it as it stands. Members can differ in their site and coverage, and their own records have the known errors."], "members": [{"member": "hydroxylated α-Al₂O₃(0001), with 15.3 bridging OH per nm²", "note": "1s of O in Hacac (which has no bond to the surface), bonded to C; its own record has a doubt. Its energy was slow to settle, probably as electrons drifted into a level that the hole pulls down, so every functional's value may include some or all of that transfer.", "HSE06": 536.43, "PBEsol": 536.49}, {"member": "hydroxylated α-Al₂O₃(1-102), with 4.1 terminal OH and 4.1 bridging OH per nm²", "note": "1s of O in Hacac, bonded to C, and to Al of the surface", "r²SCAN": 537.26, "HSE06": 537.22, "PBEsol": 537.25}, {"member": "amorphous Al₂O₃ with 7.2 OH per nm²", "note": "1s of O in Hacac, bonded to C, and to Al of the surface", "r²SCAN": 537.96, "HSE06": 537.96, "PBEsol": 537.97}]}, {"quantity": "shift from free Hacac's O bonded to C, in eV", "methods_and_checks": ["Plane-wave PAW DFT in VASP 6.6.1, as the difference of total energies with and without a core hole, corrected on a surface for the hole's periodic images. Each functional takes the same structure, which r²SCAN+rVV10 in our DFT code relaxed, mostly from a learned potential's proposal. Each element's binding energies are tied to one measured line, so the functionals' agreement on their size shows little, and it's their changes between members that test them. The runs have a frozen core, and on our test molecules r²SCAN's 2p shifts of Al, Si, P and S were on average 6 to 7% larger than all-electron PySCF's, by up to 0.6 eV, and some metals' were off by as large a share or more. A small shift whose initial- and final-state parts nearly cancel can be off by a larger one. A member with unlike atoms of an element gives the sort that its note names. Unless the quantity names an element, that atom can be of another element from one member to the next, as the one that binds comes first. Outside metals each face has its own zero, its vacuum level, so a change of binding energy between faces includes that of their potentials, and spectra wouldn't show it as it stands. Members can differ in their site and coverage, and their own records have the known errors."], "members": [{"member": "hydroxylated α-Al₂O₃(0001), with 15.3 bridging OH per nm²", "note": "1s of O in Hacac (which has no bond to the surface), bonded to C; counted from free Hacac's O bonded to C; its own record has a doubt. Its energy was slow to settle, probably as electrons drifted into a level that the hole pulls down, so every functional's value may include some or all of that transfer.", "HSE06": -0.75, "PBEsol": -0.84}, {"member": "hydroxylated α-Al₂O₃(1-102), with 4.1 terminal OH and 4.1 bridging OH per nm²", "note": "1s of O in Hacac, bonded to C, and to Al of the surface; counted from free Hacac's O bonded to C", "r²SCAN": 0.05, "HSE06": 0.03, "PBEsol": -0.08}, {"member": "amorphous Al₂O₃ with 7.2 OH per nm²", "note": "1s of O in Hacac, bonded to C, and to Al of the surface; counted from free Hacac's O bonded to C", "r²SCAN": 0.74, "HSE06": 0.77, "PBEsol": 0.64}]}, {"quantity": "C 1s binding energy from the clean face's vacuum level, in eV", "methods_and_checks": ["Plane-wave PAW DFT in VASP 6.6.1, as the difference of total energies with and without a core hole, corrected on a surface for the hole's periodic images. Each functional takes the same structure, which r²SCAN+rVV10 in our DFT code relaxed, mostly from a learned potential's proposal. Each element's binding energies are tied to one measured line, so the functionals' agreement on their size shows little, and it's their changes between members that test them. The runs have a frozen core, and on our test molecules r²SCAN's 2p shifts of Al, Si, P and S were on average 6 to 7% larger than all-electron PySCF's, by up to 0.6 eV, and some metals' were off by as large a share or more. A small shift whose initial- and final-state parts nearly cancel can be off by a larger one. A member with unlike atoms of an element gives the sort that its note names. Unless the quantity names an element, that atom can be of another element from one member to the next, as the one that binds comes first. Outside metals each face has its own zero, its vacuum level, so a change of binding energy between faces includes that of their potentials, and spectra wouldn't show it as it stands. Members can differ in their site and coverage, and their own records have the known errors."], "members": [{"member": "hydroxylated α-Al₂O₃(0001), with 15.3 bridging OH per nm²", "note": "1s of C in Hacac (which has no bond to the surface), bonded to O and 2 C; its own record has a doubt. Its energy was slow to settle, probably as electrons drifted into a level that the hole pulls down, so every functional's value may include some or all of that transfer. Its values, but for PBEsol's, are from a second start, which stops sooner, with less transfer of electrons, and where a transfer is real the first may be the better.", "HSE06": 292.22, "PBEsol": 291.83}, {"member": "hydroxylated α-Al₂O₃(1-102), with 4.1 terminal OH and 4.1 bridging OH per nm²", "note": "1s of C in Hacac, bonded to O and 2 C; its own record has a doubt. Its energy was slow to settle, probably as electrons drifted into a level that the hole pulls down, so every functional's value may include some or all of that transfer.", "HSE06": 292.81, "PBEsol": 292.36}, {"member": "amorphous Al₂O₃ with 7.2 OH per nm²", "note": "1s of C in Hacac, bonded to O and 2 C; its own record has a doubt. Its energy was slow to settle, probably as electrons drifted into a level that the hole pulls down, so every functional's value may include some or all of that transfer. Its values, but for PBEsol's, are from a second start, which stops sooner, with less transfer of electrons, and where a transfer is real the first may be the better.", "HSE06": 293.35, "PBEsol": 292.92}]}, {"quantity": "shift from free Hacac's C bonded to O and 2 C, in eV", "methods_and_checks": ["Plane-wave PAW DFT in VASP 6.6.1, as the difference of total energies with and without a core hole, corrected on a surface for the hole's periodic images. Each functional takes the same structure, which r²SCAN+rVV10 in our DFT code relaxed, mostly from a learned potential's proposal. Each element's binding energies are tied to one measured line, so the functionals' agreement on their size shows little, and it's their changes between members that test them. The runs have a frozen core, and on our test molecules r²SCAN's 2p shifts of Al, Si, P and S were on average 6 to 7% larger than all-electron PySCF's, by up to 0.6 eV, and some metals' were off by as large a share or more. A small shift whose initial- and final-state parts nearly cancel can be off by a larger one. A member with unlike atoms of an element gives the sort that its note names. Unless the quantity names an element, that atom can be of another element from one member to the next, as the one that binds comes first. Outside metals each face has its own zero, its vacuum level, so a change of binding energy between faces includes that of their potentials, and spectra wouldn't show it as it stands. Members can differ in their site and coverage, and their own records have the known errors."], "members": [{"member": "hydroxylated α-Al₂O₃(0001), with 15.3 bridging OH per nm²", "note": "1s of C in Hacac (which has no bond to the surface), bonded to O and 2 C; counted from free Hacac's C bonded to O and 2 C (the mean of 2 such atoms, at 292.87 eV in r²SCAN); its own record has a doubt. Its energy was slow to settle, probably as electrons drifted into a level that the hole pulls down, so every functional's value may include some or all of that transfer. Its values, but for PBEsol's, are from a second start, which stops sooner, with less transfer of electrons, and where a transfer is real the first may be the better.", "HSE06": -0.83, "PBEsol": -1.02}, {"member": "hydroxylated α-Al₂O₃(1-102), with 4.1 terminal OH and 4.1 bridging OH per nm²", "note": "1s of C in Hacac, bonded to O and 2 C; counted from free Hacac's C bonded to O and 2 C (the mean of 2 such atoms, at 292.87 eV in r²SCAN); its own record has a doubt. Its energy was slow to settle, probably as electrons drifted into a level that the hole pulls down, so every functional's value may include some or all of that transfer.", "HSE06": -0.24, "PBEsol": -0.5}, {"member": "amorphous Al₂O₃ with 7.2 OH per nm²", "note": "1s of C in Hacac, bonded to O and 2 C; counted from free Hacac's C bonded to O and 2 C (the mean of 2 such atoms, at 292.87 eV in r²SCAN); its own record has a doubt. Its energy was slow to settle, probably as electrons drifted into a level that the hole pulls down, so every functional's value may include some or all of that transfer. Its values, but for PBEsol's, are from a second start, which stops sooner, with less transfer of electrons, and where a transfer is real the first may be the better.", "HSE06": 0.3, "PBEsol": 0.07}]}, {"quantity": "shift from free Hacac's O bonded to H and C, in eV", "methods_and_checks": ["Plane-wave PAW DFT in VASP 6.6.1, as the difference of total energies with and without a core hole, corrected on a surface for the hole's periodic images. Each functional takes the same structure, which r²SCAN+rVV10 in our DFT code relaxed, mostly from a learned potential's proposal. Each element's binding energies are tied to one measured line, so the functionals' agreement on their size shows little, and it's their changes between members that test them. The runs have a frozen core, and on our test molecules r²SCAN's 2p shifts of Al, Si, P and S were on average 6 to 7% larger than all-electron PySCF's, by up to 0.6 eV, and some metals' were off by as large a share or more. A small shift whose initial- and final-state parts nearly cancel can be off by a larger one. A member with unlike atoms of an element gives the sort that its note names. Unless the quantity names an element, that atom can be of another element from one member to the next, as the one that binds comes first. Outside metals each face has its own zero, its vacuum level, so a change of binding energy between faces includes that of their potentials, and spectra wouldn't show it as it stands. Members can differ in their site and coverage, and their own records have the known errors."], "members": [{"member": "hydroxylated α-Al₂O₃(0001), with 15.3 bridging OH per nm²", "note": "1s of O in Hacac (which has no bond to the surface), bonded to H and C; counted from free Hacac's O bonded to H and C", "r²SCAN": -0.7, "HSE06": -0.69, "PBEsol": -0.74}, {"member": "hydroxylated α-Al₂O₃(1-102), with 4.1 terminal OH and 4.1 bridging OH per nm²", "note": "1s of O in Hacac, bonded to H and C; counted from free Hacac's O bonded to H and C", "r²SCAN": -0.43, "HSE06": -0.42, "PBEsol": -0.54}, {"member": "amorphous Al₂O₃ with 7.2 OH per nm²", "note": "1s of O in Hacac, bonded to H and C; counted from free Hacac's O bonded to H and C", "r²SCAN": 0.6, "HSE06": 0.65, "PBEsol": 0.49}], "agreement": {"margin": 0.1, "all methods": {"on_each_member's_sign": {"agree": 3, "disagree": 0}, "on_each_pair's_order": {"agree": 3, "disagree": 0}}, "HSE06 against r²SCAN": {"on_each_member's_sign": {"agree": 3, "disagree": 0}, "on_each_pair's_order": {"agree": 3, "disagree": 0}, "mean_difference": 0.0233, "mean_absolute_difference_as_percent_of_the_mean_size": 4.0, "mean_absolute_difference_in_changes_between_members_as_percent_of_their_mean_size": 3.1}, "PBEsol against r²SCAN": {"on_each_member's_sign": {"agree": 3, "disagree": 0}, "on_each_pair's_order": {"agree": 3, "disagree": 0}, "mean_difference": -0.0867, "mean_absolute_difference_as_percent_of_the_mean_size": 15.0, "mean_absolute_difference_in_changes_between_members_as_percent_of_their_mean_size": 5.4}}}, {"quantity": "shift from free Hacac's C bonded to 3 H and C, in eV", "methods_and_checks": ["Plane-wave PAW DFT in VASP 6.6.1, as the difference of total energies with and without a core hole, corrected on a surface for the hole's periodic images. Each functional takes the same structure, which r²SCAN+rVV10 in our DFT code relaxed, mostly from a learned potential's proposal. Each element's binding energies are tied to one measured line, so the functionals' agreement on their size shows little, and it's their changes between members that test them. The runs have a frozen core, and on our test molecules r²SCAN's 2p shifts of Al, Si, P and S were on average 6 to 7% larger than all-electron PySCF's, by up to 0.6 eV, and some metals' were off by as large a share or more. A small shift whose initial- and final-state parts nearly cancel can be off by a larger one. A member with unlike atoms of an element gives the sort that its note names. Unless the quantity names an element, that atom can be of another element from one member to the next, as the one that binds comes first. Outside metals each face has its own zero, its vacuum level, so a change of binding energy between faces includes that of their potentials, and spectra wouldn't show it as it stands. Members can differ in their site and coverage, and their own records have the known errors."], "members": [{"member": "hydroxylated α-Al₂O₃(0001), with 15.3 bridging OH per nm²", "note": "1s of C in Hacac (which has no bond to the surface), bonded to 3 H and C; counted from free Hacac's C bonded to 3 H and C (the one at 290.88 eV in r²SCAN, 1.50 Å from its heavy neighbour). Of its like atoms that share a line, only the one with the hole gives the shift. They differ in the gas, so a step to another member can include a change of atom.", "r²SCAN": -1.08, "HSE06": -1.07, "PBEsol": -1.13}, {"member": "hydroxylated α-Al₂O₃(1-102), with 4.1 terminal OH and 4.1 bridging OH per nm²", "note": "1s of C in Hacac, bonded to 3 H and C; the mean of 1 at -0.71 and 1 at -0.27 in r²SCAN; counted from free Hacac's C bonded to 3 H and C (the one at 290.88 eV in r²SCAN, 1.50 Å from its heavy neighbour) and free Hacac's C bonded to 3 H and C (the one at 291.21 eV in r²SCAN, 1.49 Å from its heavy neighbour)", "r²SCAN": -0.49, "HSE06": -0.47, "PBEsol": -0.59}, {"member": "amorphous Al₂O₃ with 7.2 OH per nm²", "note": "1s of C in Hacac, bonded to 3 H and C; the mean of 1 at -0.49 and 1 at -0.23 in r²SCAN; counted from free Hacac's C bonded to 3 H and C (the one at 290.88 eV in r²SCAN, 1.50 Å from its heavy neighbour) and free Hacac's C bonded to 3 H and C (the one at 291.21 eV in r²SCAN, 1.49 Å from its heavy neighbour)", "r²SCAN": -0.36, "HSE06": -0.34, "PBEsol": -0.45}], "agreement": {"margin": 0.1, "all methods": {"on_each_member's_sign": {"agree": 3, "disagree": 0}, "on_each_pair's_order": {"agree": 3, "disagree": 0}}, "HSE06 against r²SCAN": {"on_each_member's_sign": {"agree": 3, "disagree": 0}, "on_each_pair's_order": {"agree": 3, "disagree": 0}, "mean_difference": 0.0167, "mean_absolute_difference_as_percent_of_the_mean_size": 2.6, "mean_absolute_difference_in_changes_between_members_as_percent_of_their_mean_size": 1.4}, "PBEsol against r²SCAN": {"on_each_member's_sign": {"agree": 3, "disagree": 0}, "on_each_pair's_order": {"agree": 3, "disagree": 0}, "mean_difference": -0.08, "mean_absolute_difference_as_percent_of_the_mean_size": 12.4, "mean_absolute_difference_in_changes_between_members_as_percent_of_their_mean_size": 6.9}}}, {"quantity": "shift from free Hacac's C bonded to H and 2 C, in eV", "methods_and_checks": ["Plane-wave PAW DFT in VASP 6.6.1, as the difference of total energies with and without a core hole, corrected on a surface for the hole's periodic images. Each functional takes the same structure, which r²SCAN+rVV10 in our DFT code relaxed, mostly from a learned potential's proposal. Each element's binding energies are tied to one measured line, so the functionals' agreement on their size shows little, and it's their changes between members that test them. The runs have a frozen core, and on our test molecules r²SCAN's 2p shifts of Al, Si, P and S were on average 6 to 7% larger than all-electron PySCF's, by up to 0.6 eV, and some metals' were off by as large a share or more. A small shift whose initial- and final-state parts nearly cancel can be off by a larger one. A member with unlike atoms of an element gives the sort that its note names. Unless the quantity names an element, that atom can be of another element from one member to the next, as the one that binds comes first. Outside metals each face has its own zero, its vacuum level, so a change of binding energy between faces includes that of their potentials, and spectra wouldn't show it as it stands. Members can differ in their site and coverage, and their own records have the known errors."], "members": [{"member": "hydroxylated α-Al₂O₃(0001), with 15.3 bridging OH per nm²", "note": "1s of C in Hacac (which has no bond to the surface), bonded to H and 2 C; counted from free Hacac's C bonded to H and 2 C", "r²SCAN": -0.8, "PBEsol": -0.85}, {"member": "hydroxylated α-Al₂O₃(1-102), with 4.1 terminal OH and 4.1 bridging OH per nm²", "note": "1s of C in Hacac, bonded to H and 2 C; counted from free Hacac's C bonded to H and 2 C", "r²SCAN": -0.3, "HSE06": -0.27, "PBEsol": -0.4}, {"member": "amorphous Al₂O₃ with 7.2 OH per nm²", "note": "1s of C in Hacac, bonded to H and 2 C; counted from free Hacac's C bonded to H and 2 C", "r²SCAN": 0.29, "HSE06": 0.33, "PBEsol": 0.19}]}, {"quantity": "shift from the substrate's own line, of a surface atom that the species has changed, in eV", "methods_and_checks": ["Plane-wave PAW DFT in VASP 6.6.1, as the difference of total energies with and without a core hole, corrected on a surface for the hole's periodic images. Each functional takes the same structure, which r²SCAN+rVV10 in our DFT code relaxed, mostly from a learned potential's proposal. Each element's binding energies are tied to one measured line, so the functionals' agreement on their size shows little, and it's their changes between members that test them. The runs have a frozen core, and on our test molecules r²SCAN's 2p shifts of Al, Si, P and S were on average 6 to 7% larger than all-electron PySCF's, by up to 0.6 eV, and some metals' were off by as large a share or more. A small shift whose initial- and final-state parts nearly cancel can be off by a larger one. A member with unlike atoms of an element gives the sort that its note names. Unless the quantity names an element, that atom can be of another element from one member to the next, as the one that binds comes first. Outside metals each face has its own zero, its vacuum level, so a change of binding energy between faces includes that of their potentials, and spectra wouldn't show it as it stands. Members can differ in their site and coverage, and their own records have the known errors."], "members": [{"member": "hydroxylated α-Al₂O₃(1-102), with 4.1 terminal OH and 4.1 bridging OH per nm²", "note": "2p3/2 of surface Al bonded to 5 O, and to O of the species", "r²SCAN": 0.1, "HSE06": 0.13, "PBEsol": 0.1}, {"member": "amorphous Al₂O₃ with 7.2 OH per nm²", "note": "2p3/2 of surface Al bonded to 5 O, and to O of the species", "r²SCAN": 0.76, "HSE06": 0.77, "PBEsol": 0.73}], "agreement": {"margin": 0.1, "all methods": {"on_each_member's_sign": {"agree": 1, "disagree": 0, "too_close_to_tell": 1}, "on_each_pair's_order": {"agree": 1, "disagree": 0}}, "HSE06 against r²SCAN": {"on_each_member's_sign": {"agree": 1, "disagree": 0, "too_close_to_tell": 1}, "on_each_pair's_order": {"agree": 1, "disagree": 0}, "mean_difference": 0.02, "mean_absolute_difference_as_percent_of_the_mean_size": 4.7, "mean_absolute_difference_in_changes_between_members_as_percent_of_their_mean_size": 3.0}, "PBEsol against r²SCAN": {"on_each_member's_sign": {"agree": 1, "disagree": 0, "too_close_to_tell": 1}, "on_each_pair's_order": {"agree": 1, "disagree": 0}, "mean_difference": -0.015, "mean_absolute_difference_as_percent_of_the_mean_size": 3.5, "mean_absolute_difference_in_changes_between_members_as_percent_of_their_mean_size": 4.5}}}]}